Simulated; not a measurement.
{"fragment": "MoHCp2", "formula": "MoC10H11", "abbreviations": {"Cp": "cyclopentadienyl, C5H5"}, "face": "Mo(321)", "about": "Part of a network of reactions for the thermal atomic layer deposition of Mo on itself. The slab was cut from the crystal at rev-vdW-DF2's lattice (a = 3.149 Å), and is 8.2 Å thick, with its lowest 45% of atoms held. It has narrow (110) terraces, between close-packed steps. In rev-vdW-DF2's tests of this slab with Cl, CO and an adatom, a finer k-mesh than the energies' moved an energy of adsorption by up to 0.02 eV (0.9%), a wider cell (where the site was the same) by 0.010 eV (0.5%), and more held layers by 0.007 eV (0.4%), where the percentages are of those energies' mean size.", "method": "Plane-wave PAW DFT. rev-vdW-DF2 made the structures and vibrations, from starts that learned potentials proposed, and r²SCAN+rVV10, optB88-vdW and RPBE are single points on those structures. optB88-vdW is close kin to rev-vdW-DF2, so their agreement shows little, and RPBE has no dispersion, so it binds large fragments too weakly. A star marks what is adsorbed. Each fragment is alone in its cell on a clean face, where a film that grows is crowded and rough. Energies are electronic, with no zero-point energy unless they say so. The slab is Mo99, with its lowest 45 atoms held, in a cell of 1.67 nm² by 25 Å, with a dipole correction. Its k-mesh is 2×2 shifted for structures and 2×2 shifted for energies, which are extrapolated from a Gaussian smearing of 0.2 eV. Each energy had a search for lower electronic states. rev-vdW-DF2's also tested for a magnet, and the other methods have spin only where it found one. Free molecules and solids were relaxed in rev-vdW-DF2 too, in cells and meshes of their own, and each method has one cutoff for them and the slab. Atoms count as bonded within 1.22 times the sum of their covalent radii plus 0.1 Å, and hollows of different stacking aren't told apart. Wavenumbers are with the slab held still, so by the reduced mass the stretch of a bond to one of its atoms is too low, by up to about half where that atom is much the lighter.", "search": "The learned potential PET-MAD relaxed 112 starts, which were made by docking it at random sites. It then tried 96 changes to the lowest. Another learned potential relaxed 144 more starts. DFT relaxed 5 of the proposed structures. Its state came from none of those searches' starts, but from a second search or a saddle's descent.", "known_errors": ["Against 9 binding energies of H, O and small molecules on Ru, Rh and Ir, derived from measurements, the mean absolute error was 0.33 eV (29% of the mean size) in rev-vdW-DF2, 0.49 (43%) in r²SCAN+rVV10, 0.33 (29%) in optB88-vdW and 0.29 (25%) in RPBE. In rev-vdW-DF2, all of them were too strong. RPBE's error is mostly that of NH₃ and two alkanes, which it binds too weakly or not at all. In rev-vdW-DF2, 7 differences between them of over 0.2 eV (0.61 on average) were 25% off, and 100% had the right sign. So rev-vdW-DF2 missed our pass mark (0.2 eV and 25%, with differences under 50% off and 85% right in sign). Trends between faces are barely tested. No measured case had a halogen, a precursor or a large ligand, or was on Mo or a compound.", "In all 26 whole reactions that were checked against tabulated enthalpies (of metal halides, carbonyls and RuO₄), all four methods put the way from the gaseous precursor to the film too far uphill, by a mean 1.6 to 1.9 eV a molecule (47% to 57% of the mean size). Their spread doesn't show this error, and how it's shared among the steps is unknown.", "A random 75 early fragments were searched again, about three times as hard and from another seed. In rev-vdW-DF2 that found a state over 0.1 eV lower (3% of a mean formation energy) in 6 of them, by at most 0.8 eV. The larger ones among them had had about 50 to 65 starts on PET-MAD, where later ones have 112."], "first_starts_that_became_something_else_on_PET-MAD": {"MoCp2* + H*": 7, "MoH2(cyclo[CCHCHCHCH])(Cp)*": 5, "MoH(cyclo[CCHCHCHCH])(Cp)* + H*": 5, "MoH(Cp)* + (Cp)*": 4, "others": 6}, "formation_energy_eV": {"reaction": "Mo(solid) + 10 CH4(g) → MoHCp2* + 14.5 H2(g)", "rev-vdW-DF2": 6.9, "r²SCAN+rVV10": 7.77, "optB88-vdW": 7.21, "RPBE": 10.78, "range": "3.88 eV, 48% of their mean size (0.87 eV without RPBE)", "signs": "agree"}, "in_rev-vdW-DF2": {"bonded": "Mo to 6 Mo; C to 1 Mo (×6); C to 3 Mo (×2); H to 1 Mo (×2); H to 2 Mo", "bonds_to_the_slab_Å": {"Mo1–Mo(s)": [2.53, 2.71, 2.73, 2.93, 2.98, 3.12], "C2–Mo(s)": [2.24], "C6–Mo(s)": [2.31], "C8–Mo(s)": [2.34, 2.4, 2.46], "H9–Mo(s)": [2.1], "C10–Mo(s)": [2.34, 2.4, 2.43], "H11–Mo(s)": [2.12], "C12–Mo(s)": [2.59], "C14–Mo(s)": [2.28], "C18–Mo(s)": [2.29], "C20–Mo(s)": [2.36], "H22–Mo(s)": [1.91, 2.13]}, "own_bonds_Å": {"Mo1–C2": 2.51, "Mo1–C4": 2.15, "C2–C4": 1.46, "Mo1–C6": 2.45, "C4–C6": 1.46, "C6–C8": 1.52, "C8–H9": 1.14, "C2–C10": 1.52, "C8–C10": 1.54, "C12–C14": 1.42, "C14–C16": 1.45, "C16–C18": 1.42, "Mo1–C20": 2.54, "C12–C20": 1.45, "C18–C20": 1.45, "Mo1–H22": 1.93}, "bader_charge_e": -1.89, "bader_charges_e": {"Mo1": 0.59, "C2": -0.29, "C4": -0.21, "C6": -0.27, "C8": -0.4, "C10": -0.39, "C12": -0.12, "C14": -0.19, "C16": -0.12, "C18": -0.17, "C20": -0.24}, "work_function_eV": {"clean": 4.46, "with_it": 3.84}, "d_band_centre_of_the_bonded_atoms_when_clean_eV": -0.19, "largest_move_of_a_slab_atom_Å": 0.2, "wavenumbers_cm-1": "58 103 114 135 153 163 175 190 197 241 251 280 293 326 382 511 550 554 569 609 622 674 686 700 701 744 772 783 786 811 829 836 850 862 911 933 938 954 980 991 1014 1019 1027 1041 1050 1081 1133 1201 1206 1257 1266 1280 1287 1307 1351 1376 2497 2521 2855 2942 2995 3045 3084 3111 3126 3130", "poses_and_their_eV_above_it_on_the_structures_mesh": [["Mo to 6 Mo; C to 1 Mo (×6); C to 3 Mo (×2); H to 1 Mo (×2); H to 2 Mo", 0.0], ["Mo to 6 Mo; C to 1 Mo (×3); C to 3 Mo (×2); H to 1 Mo (×4); C to 2 Mo", 0.37], ["Mo to 6 Mo; C to 1 Mo (×3); C to 2 Mo (×3); H to 1 Mo (×2); C to 3 Mo", 0.47]], "structure_Å": "Mo1 0.00 0.00 0.85; C2 -1.21 -1.96 1.87; H3 -0.79 -2.73 2.53; C4 -1.36 -0.60 2.40; H5 -1.21 -0.36 3.46; C6 -2.35 0.06 1.56; H7 -2.88 0.92 1.98; C8 -3.14 -0.97 0.77; H9 -4.21 -1.04 1.18; C10 -2.41 -2.31 1.00; H11 -3.12 -3.02 1.54; C12 3.22 0.26 2.27; H13 3.24 1.35 2.33; C14 4.35 -0.60 2.36; H15 5.35 -0.33 2.68; C16 3.83 -1.96 2.31; H17 4.44 -2.86 2.39; C18 2.42 -1.92 2.43; H19 1.79 -2.77 2.71; C20 2.01 -0.53 2.32; H21 1.08 -0.13 2.78; H22 1.27 1.38 0.40; Mo(s) -0.36 -0.77 -1.53; Mo(s) 2.00 0.63 -1.45; Mo(s) -2.40 0.83 -0.62; Mo(s) -0.08 2.25 -0.66; Mo(s) -0.28 -2.85 0.04; Mo(s) 2.17 -1.53 0.19; Mo(s) -2.78 -2.10 -1.39; Mo(s) -4.86 -0.45 -0.73; Mo(s) -2.66 -4.42 0.01; Mo(s) 4.57 -0.22 0.12"}, "doubts": ["Some of these results are doubtful; see the notes after them."], "notes_on_the_results": {"doubts": ["It has a ring that lies on the slab, and holds its Mo by only one carbon, so it's well on the way to splitting.", "In DFT 2 of its 5 starts didn't stay whole, and the lowest of those became MoH(Cp)* + (Cp)*, so this minimum may be a high and short-lived one, whose energy is no guide to how strongly the face binds it."]}, "run_times": ["a search for a fragment's poses with the learned potential PET-MAD (121 atoms): 1,349 s on 16 vCPUs (AMD EPYC).", "relaxations with a learned potential, and not DFT (121 atoms): 46 s on one shared H100.", "rev-vdW-DF2 relaxation of a slab, 6 runs (99 to 121 atoms): 82 to 1,425 s each on 16 vCPUs (AMD EPYC, Intel Xeon).", "rev-vdW-DF2 single point on a slab, with a search for lower electronic states, 3 runs (99 to 121 atoms): 57 to 800 s each on 16 vCPUs (AMD EPYC).", "r²SCAN+rVV10 single point on a slab, with a search for lower electronic states, 2 runs (99 to 121 atoms): 197 to 311 s each on 16 vCPUs (AMD EPYC, Intel Xeon).", "optB88-vdW single point on a slab, with a search for lower electronic states, 2 runs (99 to 121 atoms): 76 to 90 s each on 16 vCPUs (AMD EPYC).", "RPBE single point on a slab, with a search for lower electronic states, 2 runs (99 to 121 atoms): 51 to 96 s each on 16 vCPUs (AMD EPYC, Intel Xeon).", "rev-vdW-DF2 force constants of an adsorbate by finite differences in the DFT code, 4 runs (121 atoms): 1,285 to 5,709 s each on 16 vCPUs (AMD EPYC, Intel Xeon)."]}